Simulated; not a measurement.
{"film": "amorphous In–Si–Zn oxide (In:Si:Zn = 3:1:2)", "defect": "an oxygen vacancy", "series": "Oxygen vacancies in amorphous In–Si–Zn oxide (In:Si:Zn = 3:1:2), from site to site", "method": "Plane-wave PAW DFT in our DFT code, at the one k-point (¼, ¼, ¼) and at the film's own fixed lattice. r²SCAN found the structures, with the middle of a smooth cutoff at 330 eV in the searches and then at 540 eV. HSE06, DD-PBE0 and HISS are single points at those structures, at 510 eV. DD-PBE0 has 1/ε∞ = 0.282 of exact exchange, by the film's calculated ε∞, and HISS is a double range-separated hybrid. An even number of electrons was relaxed without spin, and then tested for a lower magnetic state in r²SCAN, but in the hybrids only at saddles with a narrow gap. \"HSE06, relaxed\" is no single point, but has each structure converged again in HSE06. At each charge DFT relaxed starting structures about the site, and for a full shell that stayed there a learned potential proposed more. The lowest form at the site was taken, which needn't be the lowest in the cell. Where hops were searched, it then settled, step by step, into any lower minimum that it reaches with its electrons kept, either over less than 0.2 eV or, if that minimum is no hop away, by a way no higher than its lowest hop. Values are for the settled form unless they say otherwise. A vacancy lies at that O site of the perfect film which is left over when all O are matched to those by the least movement, so it can move while trapped electrons stay on some of the same metals. An ionised one often settles at another site, and its main level then includes that move. Annealing, which wasn't done, would let an ionised one find lower sites and the glass close up further about it, and so raise its levels. Where no other start held two electrons, some moved metals or an O by 1 to 3 Å to make room for them, and how fast such a form arises is unknown. A formation energy has the Fermi level at the conduction edge, counts O from ½O₂ and H from ½H₂ at rest, and has Kumagai and Oba's correction for a charge's images. A level (q/q′) is the Fermi level at which those charges tie. Levels are counted from the same method's conduction edge in the perfect cell, with its atoms at rest, so a negative one is in the gap and a positive one in the band. That edge is at Γ, from a 2×2×2 mesh. Electrons that spread over more than a quarter of the atoms are the band's, and give no value. Atoms' shares and charges, lengths and harmonic wavenumbers are r²SCAN's. A free energy adds the ideal gas and three modes for each atom that comes or goes, and no other change in the film's vibrations or edges. To see whether the glass itself had relaxed, each full shell's form was undone, with any missing O put back in the best of up to 25 holes. A form one hop away wasn't, and may include such a gain. It's the end of one of the lowest few hops, and others may end lower. A metal counts as bonded to O and to H within 2.65 and 2.45 Å for In, 2.15 and 1.95 Å for Si and 2.5 and 2.25 Å for Zn. A bond to O is broken or made if it passes that by 0.15 Å on both sides. Coordinates are in Å from the O, the vacant site, the H or the middle of two H.", "film's_making": "The film is modelled by 6 cubic and periodic cells of 145 atoms, with no surface and no hydrogen of their own. They're fully oxidised (In at +3, Si at +4, Zn at +2), so no cation dopes them, and they have no carriers. A learned potential cooled each from a melt, at 30 K/ps from 1,900 to 700 K, at no pressure. Its cations began mixed at random, and cells so small can't show whether they would separate. r²SCAN relaxed the cells to zero pressure, though a cube keeps a shear stress, mostly of 1 to 2 GPa, and aged them: it put a vacancy (neutral, and +2) or a proton at each O, or a hydride beside each metal atom, relaxed, undid that and relaxed again, and kept forms that were over 0.04 eV lower with no O–O or metal–metal bond. A wider search can still find lower ones. A sputtered or ALD film isn't made so, and its structure may differ.", "known_errors": "A random sample of defects was repeated, across some tens of amorphous oxides of In or Sn with various other cations. At the same structures, 34 r²SCAN levels differed in VASP by 0.03 eV, and 70 formation energies by 0.05 (root mean squares; 2 and 4% of the gap). From each method's conduction edge, 136 levels lay on average 0.53 eV higher in r²SCAN than in the RPA with G₀W₀'s edge, and 0.38 higher in HSE06 (20 and 14% of G₀W₀'s gap). DD-PBE0's and HISS's differed from the RPA's by 2 and 4% of it (root mean squares), though their gaps are 19 and 23% wider. None of those was a one-electron level, or that of a hydroxyl's own search. The following tests are of the same methods in amorphous In–Ga–Zn oxides, and not in this film. At 34 sites r²SCAN's search was repeated with twice the effort and another seed. Of their 60 forms, 49 kept their energy within 0.05 eV. Seven came out lower, by up to 0.4 eV (about 30% of r²SCAN's gap), and four higher, by up to 0.75. Forms in five compositions were relaxed again in cells eight times as large, in r²SCAN at the lower cutoff and with no new search. Some bare vacancies then gave their electrons to the band, and fell by 0.4 to 1.5 eV (30% of r²SCAN's gap or more), so the small cell can hold forms that a film wouldn't. They were all three neutral ones whose filled level lay within 0.3 eV of the conduction edge, three of 13 from there to 0.7, and seven of nine at +1 within 0.6, but none of 13 deeper forms. With electrons kept at the defect, 39 levels moved by 0.05 eV (root mean square; 4% of that gap), and 81 formation energies by 0.06, but 20 others, in which more than five atoms move over 0.5 Å, by 0.18 (15%). Where the ionised vacancy barely stays at its site, how far it settles depends on the search. ", "lab_check": "Nothing that this method gives for defects in this film has been checked against measurements. Against six measured amorphous oxides with Sn or Mg, HSE06's gaps were on average 31% too narrow, and HISS's and DD-PBE0's 12 and 15% off (root mean squares). What follows is of the same method in oxides of In, Ga and Zn alone. We found no measured thermodynamic level or formation energy of this defect in an amorphous film, so those and their trends with composition are unchecked. In crystalline ZnO, each method makes the vacancy deep, with no stable +1 charge, as is observed. Its filled level's depth there was 32% (1.0 eV) less than its absorption peak's energy in HSE06, which misses our bar of 0.8 eV, and 9 to 11% less in DD-PBE0 and HISS. With no bar set, 53 neutral vacancies' filled levels in amorphous InGaZnO₄ were compared with the mean optical depths of states in two sorts of transistor, which were put down to vacancies only by comparison with DFT. On average HSE06's were 17 and 31% too shallow, DD-PBE0's 36 and 13% too deep, and HISS's within 15%. HSE06's gap of amorphous InGaZnO₄ is 21% under measured ones, and DD-PBE0's and HISS's are 8 to 9% over.", "cell": {"atoms": "In30 Si10 Zn20 O85", "side_Å": 12.18, "film's_density_g/cm³": 5.81}, "site": "cell 1, site 87 (In2Zn2), an O that was chosen at random, apart from its cell's others", "that_O_in_the_perfect_film": {"its_metals_(and_how_many_O_each_has)": "Zn at 1.99 Å (4 O), In at 2.10 Å (6 O), In at 2.12 Å (6 O), Zn at 2.17 Å (4 O)", "Bader_charge_e": -1.27, "electron's_potential_energy_over_the_mean_at_O_eV": 0.07, "atoms_within_3.5_Å_xyz": "O 0.00 0.00 0.00; Zn -1.89 0.45 -0.45; In 1.70 -1.16 -0.41; In -0.22 -0.36 2.08; Zn 0.87 1.73 -0.98; O -1.75 1.19 1.53; O 1.33 0.20 -2.24; O 1.30 -2.05 1.57; O 1.26 1.41 2.23; O 0.57 -2.71 -1.37; O -0.01 3.18 -0.06; O -1.93 2.06 -1.59; In 0.14 -1.46 -3.02; O 3.27 0.29 0.82"}, "cell's_gap_eV": {"r²SCAN": 1.55, "HSE06": 2.65, "DD-PBE0": 3.65, "HISS": 3.57, "HSE06, relaxed": 2.72}, "calculated_static_permittivity_in_the_correction": 13.3, "charges": [{"charge": "+2", "starting_structures": "27, of which 9 went to another place or bonding", "has_settled_at_another_O_site": {"its_metals_(and_how_many_O_each_has)": "Zn at 2.04 Å (4 O), In at 2.17 Å (5 O), In at 2.19 Å (5 O), In at 2.32 Å (6 O)", "Bader_charge_e": -1.27, "electron's_potential_energy_over_the_mean_at_O_eV": 0.09}, "from_the_chosen_site_Å": 2.62, "film's_change": {"furthest_move": "O by 2.11 Å", "move_over_0.5_Å": "12 O, 6 Zn and 4 In", "bonds_broken": "6 In–O and 5 Zn–O", "bonds_made": "5 In–O and 6 Zn–O"}, "atoms_within_3.5_Å_xyz": "O -0.89 -0.41 -1.41; In -1.25 -1.57 0.24; O -0.66 -0.41 1.97; O 2.06 0.26 -0.82; In 0.40 1.03 -2.02; Zn -0.42 1.51 2.01; O -0.98 2.41 -1.19; Si 2.47 -1.33 -0.80; O 2.20 -1.91 0.69; In 1.10 -1.73 2.51; O 1.40 2.47 1.65; O 1.63 -2.16 -1.95; O -0.39 -3.10 1.49", "formation_energy_eV": {"r²SCAN": 3.07, "HSE06": 3.17, "DD-PBE0": 4.07, "HISS": 4.21}, "of_which_the_images'_correction_in_r²SCAN_eV": 0.28, "a_lower_form_one_hop_away": {"hop": "the vacancy moves", "barrier_in_r²SCAN_eV": 0.78, "formation_energy_eV": {"r²SCAN": 2.45, "HSE06": 2.62, "DD-PBE0": 3.51, "HISS": 3.63, "HSE06, relaxed": 2.67}}, "formation_energy_at_the_chosen_site,_before_it_settles_eV": {"r²SCAN": 3.36, "HSE06": 3.4, "DD-PBE0": 4.29, "HISS": 4.38, "HSE06, relaxed": 3.44}}, {"charge": "+1", "starting_structures": "4, of which 1 gave electrons to the conduction band", "trapped_electrons": {"of_the_highest_filled_level": "In with 5 O has 18% (and gains 0.30 e), In with 5 O has 12% (and gains 0.17 e)", "closest_of_those_metals": "In–In at 3.17 Å, against 3.25 in the perfect film"}, "film's_change": {"furthest_move": "Zn by 1.05 Å", "move_over_0.5_Å": "1 Zn and 1 O", "bonds_broken": "1 Zn–O", "bonds_made": "1 Zn–O"}, "trapped_electrons'_Kohn–Sham_level_eV": {"r²SCAN": -0.37, "HSE06": -0.76, "DD-PBE0": -1.6, "HISS": -1.13, "HSE06, relaxed": -0.98}, "formation_energy_eV": {"r²SCAN": 3.65, "HSE06": 3.65, "DD-PBE0": 4.15, "HISS": 4.44, "HSE06, relaxed": 3.67}, "of_which_the_images'_correction_in_r²SCAN_eV": 0.1}, {"charge": "0", "starting_structures": "35, of which 7 gave electrons to the conduction band", "trapped_electrons": {"of_the_highest_filled_level": "In with 4 O has 23% (and gains 0.68 e), In with 5 O has 15% (and gains 0.39 e)", "closest_of_those_metals": "In–In at 2.80 Å, against 3.25 in the perfect film"}, "film's_change": {"furthest_move": "Zn by 1.17 Å", "move_over_0.5_Å": "1 Zn", "bonds_broken": "1 Zn–O", "bonds_made": "2 Zn–O"}, "atoms_within_3.5_Å_xyz": "In 1.41 -1.03 -0.24; In -0.17 -0.44 2.00; Zn 0.98 1.97 -1.16; O 1.15 0.37 -2.20; O -1.40 1.32 1.74; O 0.37 -2.58 -1.36; Zn -2.61 0.47 -1.41; O 1.40 1.44 2.33; O 1.37 -2.28 1.70; O 0.04 3.18 -0.08; O -1.82 2.13 -1.72; In 0.06 -1.34 -3.01", "trapped_electrons'_Kohn–Sham_level_eV": {"r²SCAN": -0.71, "HSE06": -1.25, "DD-PBE0": -2.13, "HISS": -1.72, "HSE06, relaxed": -1.44}, "formation_energy_eV": {"r²SCAN": 3.41, "HSE06": 3.07, "DD-PBE0": 3.12, "HISS": 3.4, "HSE06, relaxed": 3.06}}], "level_(+2/0)_from_the_conduction_edge_eV": {"r²SCAN": 0.17, "HSE06": -0.05, "DD-PBE0": -0.48, "HISS": -0.4}, "that_level_with_the_lower_forms_one_hop_away_eV": {"r²SCAN": 0.48, "HSE06": 0.23, "DD-PBE0": -0.2, "HISS": -0.11, "HSE06, relaxed": 0.2}, "stable_charge_at_the_conduction_edge,_before_any_hop": {"r²SCAN": "+2", "HSE06": "0", "DD-PBE0": "0", "HISS": "0"}, "those_methods_agree_on_it": false, "levels_with_every_charge_at_the_chosen_site_eV": {"(+2/0)": {"r²SCAN": 0.03, "HSE06": -0.17, "DD-PBE0": -0.59, "HISS": -0.49, "HSE06, relaxed": -0.19}, "(+2/+1)": {"r²SCAN": 0.3, "HSE06": 0.24, "DD-PBE0": -0.14, "HISS": 0.06, "HSE06, relaxed": 0.23}, "(+1/0)": {"r²SCAN": -0.24, "HSE06": -0.58, "DD-PBE0": -1.03, "HISS": -1.04, "HSE06, relaxed": -0.61}}, "correlation_energy_U_there,_the_second_electron's_level_less_the_first's_eV": {"r²SCAN": -0.54, "HSE06": -0.82, "DD-PBE0": -0.89, "HISS": -1.11, "HSE06, relaxed": -0.84}, "notes": ["At charge +2, relaxing in HSE06 led to another structure, with a move of 0.5 Å, so that has no value.", "At charge +1, in r²SCAN, the highest filled level lies over the conduction edge or within 0.6 eV of it, so in a larger cell the band may take its electrons.", "In HSE06, the other charge is the stable one after that hop."], "note_on_the_runs": "A run of rough relaxations has up to four, with the time of all and the steps of the longest.", "run_times": ["rough r²SCAN relaxations of a search, in our DFT code, 36 runs (144 to 145 atoms): 72 to 1,373 s each on 4 vCPUs (AMD EPYC, Intel Xeon).", "relaxations with a learned potential, and not DFT, 2 runs (144 atoms): 6 to 8 s each on one shared H100.", "r²SCAN relaxation and single point, in our DFT code, 6 runs (144 to 145 atoms): 111 to 677 s each on 8 vCPUs (AMD EPYC, Intel Xeon).", "single points in HSE06, DD-PBE0, HISS, with the search for lower states, in our DFT code, 5 runs (144 to 145 atoms): 38 to 111 s each on one H100.", "HSE06 relaxation and single point, in our DFT code, 5 runs (144 to 145 atoms): 20 to 58 s each on one H100.", "the molecule O₂ in each method, in our DFT code (2 atoms): 42 s on one H200.", "r²SCAN force constants by finite differences, in our DFT code (145 atoms): 111 s on 8 vCPUs (AMD EPYC).", "single points in r²SCAN, HSE06, DD-PBE0, HISS, with the search for lower states, in our DFT code (145 atoms): 98 s on one H100.", "single points in HSE06, with the search for lower states, in our DFT code (145 atoms): 28 s on one H100."]}